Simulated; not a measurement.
{"material": "amorphous Hf₀.₇Ge₀.₃O₂ on 4H-SiC", "family": "amorphous insulators on GaN and silicon carbide", "design": {"channel": "4H-SiC", "host": "Hf", "guest": "Ge", "share": 0.3, "nitrogen": 0}, "what": "one periodic stack of amorphous Hf₀.₇Ge₀.₃O₂ and 4H-SiC(0001), with two interfaces", "formula": "Hf23C120Ge10H24O78Si120", "method": "Quenched from the melt with the learned potential PET-MAD, and partly relaxed in r²SCAN with the channel's inner planes held. The barriers use this stack's line-up, HSE06 edges for the channel, and dielectric-dependent PBE0 edges for the vibrating glass. The channel is two mirrored halves, whose backs are capped with hydrogen and face each other across a gap.", "check_against_measurements": {"summary": "Barriers for holes were compared with 18 photoemission values from three groups, mostly of simple oxides on GaN. A change of insulator within one group's values was 0.63 eV off, against 1.03 eV for predicting no change, but among the metal oxides alone it was hardly better than predicting no change. Barriers for electrons failed the same check (1.6 eV off, no better than no change), and oxynitrides, the interface's own dipole and the other properties are unchecked.", "properties": {"barrier for holes": {"bar": "missed, with an error in a change of 0.63 eV, where 0.5 was allowed and predicting no change gives 1.03", "least_change_taken_as_resolved": "0.65 eV"}}, "failed": {"barrier for electrons": "an error in a change of 1.63 eV, against a bar of 0.50 and 1.60 for predicting no change"}}, "known_limit": "Against 12 measured cases on GaN and SiC, ten of this method's conduction edges were within about 0.8 eV, as often high as low. MgO's was about 3 eV too low, and that of an oxide of Al and Ti 1.5 eV too high. So a change in the barrier for electrons between insulators was no better than predicting none.", "caveats": ["By our own rule, a cell is partly crystallised if its cations' strongest Bragg peak is over half a perfect crystal's. Glassy ones have 0.15 to 0.4 of it, and some lie between.", "The hybrid's gaps of these glasses can miss those of real films by about 2 eV either way. Silica's is 9.9 eV against a measured 8.9 (Afanas'ev and Stesmans, 2000), and MgO's barriers on GaN are 2.3 eV for holes and 0.1 for electrons, against a measured 1.2 and 2.8 (Supardan and colleagues, 2019)."], "against_photoemission": "This very pair wasn't compared. In the check's HfO₂ on 4H-SiC, the insulator's conduction edge over the channel's valence edge is 0.23 eV above one group's measured value, and the barrier for holes is 0.57 eV above one group's measured value. This design may miss by another amount.", "quench_ps": 14.1, "partly_crystallised": false, "strongest_bragg_peak_of_the_cations": 0.306, "barriers_ev": {"electrons": 0.656, "holes": 2.268}, "r2scan_gap_at_one_k_point_ev": 2.91, "largest_force_left_ev_angstrom": 0.08, "structure_from_learned_potential": {"lattice_angstrom": [[9.228, 5.328, 0.0], [-9.228, 5.328, 0.0], [0.0, 0.0, 44.213]], "sites_fractional": [["Si", 0.9973, 0.5013, 0.6201], ["Si", 0.1645, 0.8342, 0.6193], ["Si", 0.9965, 0.9988, 0.6207], ["Si", 0.161, 0.3331, 0.6207], ["Si", 0.3292, 0.6673, 0.6199], ["Si", 0.3305, 0.1666, 0.6212], ["Si", 0.5007, 0.5075, 0.6208], ["Si", 0.6601, 0.8343, 0.6185], ["Si", 0.4949, 0.9992, 0.6185], ["Si", 0.6646, 0.3343, 0.62], ["Si", 0.8301, 0.6658, 0.6191], ["Si", 0.8287, 0.1678, 0.6198], ["C", 0.1628, 0.666, 0.6053], ["C", 0.3301, 0.0018, 0.6054], ["C", 0.1641, 0.1669, 0.6068], ["C", 0.3304, 0.4998, 0.6067], ["C", 0.4944, 0.833, 0.6047], ["C", 0.4978, 0.3363, 0.6074], ["C", 0.6654, 0.6696, 0.6051], ["C", 0.8306, 0.0015, 0.6064], ["C", 0.6633, 0.1674, 0.6053], ["C", 0.8311, 0.4993, 0.6055], ["C", 0.9972, 0.8335, 0.6058], ["C", 0.9958, 0.334, 0.6058], ["Si", 0.1658, 0.6663, 0.5629], ["Si", 0.3326, 0.0004, 0.5629], ["Si", 0.1664, 0.1667, 0.5635], ["Si", 0.3328, 0.4998, 0.5635], ["Si", 0.4987, 0.833, 0.5625], ["Si", 0.4994, 0.3339, 0.5636], ["Si", 0.6663, 0.667, 0.5627], ["Si", 0.8331, 0.0004, 0.5632], ["Si", 0.6664, 0.1671, 0.5628], ["Si", 0.8332, 0.4997, 0.5629], ["Si", 0.9995, 0.8334, 0.5631], ["Si", 0.9993, 0.3336, 0.5631], ["C", 0.1667, 0.5, 0.5488], ["C", 0.3333, 0.8333, 0.5488], ["C", 0.1667, 1.0, 0.5488], ["C", 0.3333, 0.3333, 0.5488], ["C", 0.5, 0.6667, 0.5488], ["C", 0.5, 0.1667, 0.5488], ["C", 0.6667, 0.5, 0.5488], ["C", 0.8333, 0.8333, 0.5488], ["C", 0.6667, 1.0, 0.5488], ["C", 0.8333, 0.3333, 0.5488], ["C", 0.0, 0.6667, 0.5488], ["C", 0.0, 0.1667, 0.5488], ["Si", 0.1667, 0.5, 0.5059], ["Si", 0.3333, 0.8333, 0.5059], ["Si", 0.1667, 1.0, 0.5059], ["Si", 0.3333, 0.3333, 0.5059], ["Si", 0.5, 0.6667, 0.5059], ["Si", 0.5, 0.1667, 0.5059], ["Si", 0.6667, 0.5, 0.5059], ["Si", 0.8333, 0.8333, 0.5059], ["Si", 0.6667, 1.0, 0.5059], ["Si", 0.8333, 0.3333, 0.5059], ["Si", 0.0, 0.6667, 0.5059], ["Si", 0.0, 0.1667, 0.5059], ["C", 0.1667, 0.6667, 0.4917], ["C", 0.3333, 0.0, 0.4917], ["C", 0.1667, 0.1667, 0.4917], ["C", 0.3333, 0.5, 0.4917], ["C", 0.5, 0.8333, 0.4917], ["C", 0.5, 0.3333, 0.4917], ["C", 0.6667, 0.6667, 0.4917], ["C", 0.8333, 0.0, 0.4917], ["C", 0.6667, 0.1667, 0.4917], ["C", 0.8333, 0.5, 0.4917], ["C", 0.0, 0.8333, 0.4917], ["C", 0.0, 0.3333, 0.4917], ["Si", 0.1667, 0.6667, 0.449], ["Si", 0.3333, 0.0, 0.449], ["Si", 0.1667, 0.1667, 0.449], ["Si", 0.3333, 0.5, 0.449], ["Si", 0.5, 0.8333, 0.449], ["Si", 0.5, 0.3333, 0.449], ["Si", 0.6667, 0.6667, 0.449], ["Si", 0.8333, 0.0, 0.449], ["Si", 0.6667, 0.1667, 0.449], ["Si", 0.8333, 0.5, 0.449], ["Si", 0.0, 0.8333, 0.449], ["Si", 0.0, 0.3333, 0.449], ["C", 1.0, 0.5, 0.4349], ["C", 0.1667, 0.8333, 0.4349], ["C", 0.0, 0.0, 0.4349], ["C", 0.1667, 0.3333, 0.4349], ["C", 0.3333, 0.6667, 0.4349], ["C", 0.3333, 0.1667, 0.4349], ["C", 0.5, 0.5, 0.4349], ["C", 0.6667, 0.8333, 0.4349], ["C", 0.5, 1.0, 0.4349], ["C", 0.6667, 0.3333, 0.4349], ["C", 0.8333, 0.6667, 0.4349], ["C", 0.8333, 0.1667, 0.4349], ["Si", 1.0, 0.5, 0.392], ["Si", 0.1667, 0.8333, 0.392], ["Si", 0.0, 0.0, 0.392], ["Si", 0.1667, 0.3333, 0.392], ["Si", 0.3333, 0.6667, 0.392], ["Si", 0.3333, 0.1667, 0.392], ["Si", 0.5, 0.5, 0.392], ["Si", 0.6667, 0.8333, 0.392], ["Si", 0.5, 1.0, 0.392], ["Si", 0.6667, 0.3333, 0.392], ["Si", 0.8333, 0.6667, 0.392], ["Si", 0.8333, 0.1667, 0.392], ["C", 0.1667, 0.6667, 0.3778], ["C", 0.3333, 0.0, 0.3778], ["C", 0.1667, 0.1667, 0.3778], ["C", 0.3333, 0.5, 0.3778], ["C", 0.5, 0.8333, 0.3778], ["C", 0.5, 0.3333, 0.3778], ["C", 0.6667, 0.6667, 0.3778], ["C", 0.8333, 0.0, 0.3778], ["C", 0.6667, 0.1667, 0.3778], ["C", 0.8333, 0.5, 0.3778], ["C", 0.0, 0.8333, 0.3778], ["C", 0.0, 0.3333, 0.3778], ["H", 0.1667, 0.6667, 0.3536], ["H", 0.3333, 0.0, 0.3536], ["H", 0.1667, 0.1667, 0.3536], ["H", 0.3333, 0.5, 0.3536], ["H", 0.5, 0.8333, 0.3536], ["H", 0.5, 0.3333, 0.3536], ["H", 0.6667, 0.6667, 0.3536], ["H", 0.8333, 0.0, 0.3536], ["H", 0.6667, 0.1667, 0.3536], ["H", 0.8333, 0.5, 0.3536], ["H", 0.0, 0.8333, 0.3536], ["H", 0.0, 0.3333, 0.3536], ["Si", 0.0, 0.5014, 0.0018], ["Si", 0.1686, 0.8375, 0.001], ["Si", 0.0025, 0.002, 0.9993], ["Si", 0.172, 0.3387, 0.0007], ["Si", 0.3322, 0.6706, 0.9993], ["Si", 0.332, 0.1666, 0.9987], ["Si", 0.5048, 0.5057, 0.9985], ["Si", 0.6629, 0.8306, 0.9986], ["Si", 0.5068, 0.0069, 0.9989], ["Si", 0.6747, 0.3335, 0.0], ["Si", 0.8347, 0.6687, 0.9999], ["Si", 0.8408, 0.1639, 0.9999], ["C", 0.1675, 0.6698, 0.0145], ["C", 0.3371, 0.0035, 0.0136], ["C", 0.1682, 0.1691, 0.0139], ["C", 0.3374, 0.5058, 0.0137], ["C", 0.4991, 0.836, 0.0131], ["C", 0.5021, 0.3339, 0.0117], ["C", 0.6687, 0.6685, 0.0141], ["C", 0.8333, 0.9953, 0.0138], ["C", 0.673, 0.1671, 0.0144], ["C", 0.8344, 0.5025, 0.0147], ["C", 0.002, 0.836, 0.0141], ["C", 0.0028, 0.3348, 0.0143], ["Si", 0.1671, 0.6675, 0.0572], ["Si", 0.3343, 0.0009, 0.0567], ["Si", 0.1669, 0.1669, 0.0568], ["Si", 0.3344, 0.5015, 0.0567], ["Si", 0.4998, 0.8339, 0.0564], ["Si", 0.5001, 0.3333, 0.0559], ["Si", 0.667, 0.6671, 0.0567], ["Si", 0.8331, 0.9986, 0.0566], ["Si", 0.6677, 0.1664, 0.0569], ["Si", 0.8331, 0.5004, 0.0572], ["Si", 0.0, 0.8339, 0.0569], ["Si", 0.0002, 0.3332, 0.057], ["C", 0.1667, 0.5, 0.0711], ["C", 0.3333, 0.8333, 0.0711], ["C", 0.1667, 1.0, 0.0711], ["C", 0.3333, 0.3333, 0.0711], ["C", 0.5, 0.6667, 0.0711], ["C", 0.5, 0.1667, 0.0711], ["C", 0.6667, 0.5, 0.0711], ["C", 0.8333, 0.8333, 0.0711], ["C", 0.6667, 1.0, 0.0711], ["C", 0.8333, 0.3333, 0.0711], ["C", 0.0, 0.6667, 0.0711], ["C", 0.0, 0.1667, 0.0711], ["Si", 0.1667, 0.5, 0.1139], ["Si", 0.3333, 0.8333, 0.1139], ["Si", 0.1667, 1.0, 0.1139], ["Si", 0.3333, 0.3333, 0.1139], ["Si", 0.5, 0.6667, 0.1139], ["Si", 0.5, 0.1667, 0.1139], ["Si", 0.6667, 0.5, 0.1139], ["Si", 0.8333, 0.8333, 0.1139], ["Si", 0.6667, 1.0, 0.1139], ["Si", 0.8333, 0.3333, 0.1139], ["Si", 0.0, 0.6667, 0.1139], ["Si", 0.0, 0.1667, 0.1139], ["C", 0.1667, 0.6667, 0.1282], ["C", 0.3333, 0.0, 0.1282], ["C", 0.1667, 0.1667, 0.1282], ["C", 0.3333, 0.5, 0.1282], ["C", 0.5, 0.8333, 0.1282], ["C", 0.5, 0.3333, 0.1282], ["C", 0.6667, 0.6667, 0.1282], ["C", 0.8333, 0.0, 0.1282], ["C", 0.6667, 0.1667, 0.1282], ["C", 0.8333, 0.5, 0.1282], ["C", 0.0, 0.8333, 0.1282], ["C", 0.0, 0.3333, 0.1282], ["Si", 0.1667, 0.6667, 0.1709], ["Si", 0.3333, 0.0, 0.1709], ["Si", 0.1667, 0.1667, 0.1709], ["Si", 0.3333, 0.5, 0.1709], ["Si", 0.5, 0.8333, 0.1709], ["Si", 0.5, 0.3333, 0.1709], ["Si", 0.6667, 0.6667, 0.1709], ["Si", 0.8333, 0.0, 0.1709], ["Si", 0.6667, 0.1667, 0.1709], ["Si", 0.8333, 0.5, 0.1709], ["Si", 0.0, 0.8333, 0.1709], ["Si", 0.0, 0.3333, 0.1709], ["C", 1.0, 0.5, 0.185], ["C", 0.1667, 0.8333, 0.185], ["C", 0.0, 0.0, 0.185], ["C", 0.1667, 0.3333, 0.185], ["C", 0.3333, 0.6667, 0.185], ["C", 0.3333, 0.1667, 0.185], ["C", 0.5, 0.5, 0.185], ["C", 0.6667, 0.8333, 0.185], ["C", 0.5, 1.0, 0.185], ["C", 0.6667, 0.3333, 0.185], ["C", 0.8333, 0.6667, 0.185], ["C", 0.8333, 0.1667, 0.185], ["Si", 1.0, 0.5, 0.2278], ["Si", 0.1667, 0.8333, 0.2278], ["Si", 0.0, 0.0, 0.2278], ["Si", 0.1667, 0.3333, 0.2278], ["Si", 0.3333, 0.6667, 0.2278], ["Si", 0.3333, 0.1667, 0.2278], ["Si", 0.5, 0.5, 0.2278], ["Si", 0.6667, 0.8333, 0.2278], ["Si", 0.5, 1.0, 0.2278], ["Si", 0.6667, 0.3333, 0.2278], ["Si", 0.8333, 0.6667, 0.2278], ["Si", 0.8333, 0.1667, 0.2278], ["C", 0.1667, 0.6667, 0.2421], ["C", 0.3333, 0.0, 0.2421], ["C", 0.1667, 0.1667, 0.2421], ["C", 0.3333, 0.5, 0.2421], ["C", 0.5, 0.8333, 0.2421], ["C", 0.5, 0.3333, 0.2421], ["C", 0.6667, 0.6667, 0.2421], ["C", 0.8333, 0.0, 0.2421], ["C", 0.6667, 0.1667, 0.2421], ["C", 0.8333, 0.5, 0.2421], ["C", 0.0, 0.8333, 0.2421], ["C", 0.0, 0.3333, 0.2421], ["H", 0.1667, 0.6667, 0.2663], ["H", 0.3333, 0.0, 0.2663], ["H", 0.1667, 0.1667, 0.2663], ["H", 0.3333, 0.5, 0.2663], ["H", 0.5, 0.8333, 0.2663], ["H", 0.5, 0.3333, 0.2663], ["H", 0.6667, 0.6667, 0.2663], ["H", 0.8333, 0.0, 0.2663], ["H", 0.6667, 0.1667, 0.2663], ["H", 0.8333, 0.5, 0.2663], ["H", 0.0, 0.8333, 0.2663], ["H", 0.0, 0.3333, 0.2663], ["O", 0.1085, 0.2057, 0.9112], ["Hf", 0.4394, 0.1574, 0.8787], ["O", 0.998, 0.5055, 0.6587], ["O", 0.6601, 0.9806, 0.8338], ["Hf", 0.9601, 0.9634, 0.7011], ["O", 0.0465, 0.9204, 0.9118], ["O", 0.7048, 0.3305, 0.9639], ["O", 0.4922, 0.1812, 0.7124], ["O", 0.1754, 0.0084, 0.7122], ["O", 0.1994, 0.9287, 0.7806], ["O", 0.8767, 0.4025, 0.8788], ["Hf", 0.8083, 0.5128, 0.6885], ["O", 0.3394, 0.2734, 0.8698], ["O", 0.0721, 0.5215, 0.8245], ["O", 0.333, 0.1601, 0.6582], ["Hf", 0.7527, 0.4959, 0.863], ["O", 0.817, 0.6473, 0.6557], ["O", 0.6758, 0.8772, 0.7647], ["O", 0.5133, 0.5334, 0.6579], ["Hf", 0.2119, 0.4456, 0.8102], ["O", 0.3577, 0.9786, 0.8381], ["O", 0.1509, 0.4936, 0.9152], ["O", 0.1886, 0.4116, 0.8606], ["Ge", 0.2215, 0.3781, 0.9263], ["O", 0.4844, 0.6428, 0.7131], ["O", 0.9638, 0.1421, 0.7112], ["Ge", 0.3296, 0.1658, 0.6975], ["Hf", 0.7424, 0.1696, 0.8678], ["O", 0.6877, 0.5709, 0.9037], ["O", 0.0385, 0.6158, 0.7634], ["Hf", 0.1807, 0.6907, 0.6834], ["O", 0.1234, 0.0052, 0.8519], ["Hf", 0.1427, 0.861, 0.875], ["Hf", 0.1079, 0.1769, 0.8604], ["O", 0.4694, 0.9653, 0.7752], ["Ge", 0.1475, 0.6216, 0.9421], ["O", 0.1682, 0.8411, 0.963], ["O", 0.4466, 0.4216, 0.7613], ["O", 0.2931, 0.9967, 0.9077], ["Hf", 0.0877, 0.5298, 0.8703], ["O", 0.314, 0.6724, 0.9611], ["Hf", 0.6045, 0.179, 0.7549], ["O", 0.0028, 0.5089, 0.9649], ["Hf", 0.4236, 0.5046, 0.8616], ["O", 0.7951, 0.4986, 0.8186], ["O", 0.6064, 0.5371, 0.8428], ["Hf", 0.6368, 0.1438, 0.6843], ["O", 0.9961, 0.6771, 0.7059], ["O", 0.18, 0.348, 0.964], ["O", 0.3264, 0.3242, 0.7061], ["Ge", 0.3608, 0.015, 0.7998], ["O", 0.3197, 0.6701, 0.6567], ["O", 0.1365, 0.3281, 0.6572], ["O", 0.9392, 0.6902, 0.8711], ["Hf", 0.4668, 0.8337, 0.8557], ["Hf", 0.9949, 0.3106, 0.6882], ["Ge", 0.1535, 0.5499, 0.7503], ["O", 0.7858, 0.8418, 0.9166], ["O", 0.3836, 0.639, 0.8323], ["Hf", 0.8908, 0.0595, 0.9257], ["O", 0.4999, 0.0064, 0.6553], ["O", 0.0178, 0.0061, 0.9616], ["O", 0.5202, 0.0272, 0.9616], ["Hf", 0.5783, 0.6675, 0.9276], ["O", 0.9403, 0.8588, 0.7458], ["O", 0.5107, 0.5236, 0.9622], ["Hf", 0.8293, 0.0841, 0.805], ["O", 0.6198, 0.2757, 0.8549], ["O", 0.0565, 0.2187, 0.8187], ["O", 0.6718, 0.3328, 0.6576], ["Hf", 0.8872, 0.4121, 0.7938], ["O", 0.7815, 0.1875, 0.7719], ["O", 0.5546, 0.245, 0.9147], ["O", 0.5136, 0.7176, 0.8852], ["O", 0.8908, 0.935, 0.8025], ["Ge", 0.6109, 0.6921, 0.6805], ["O", 0.6415, 0.8322, 0.6553], ["O", 0.7113, 0.3864, 0.7667], ["O", 0.6407, 0.8177, 0.9621], ["Ge", 0.6361, 0.1808, 0.9393], ["O", 0.8365, 0.2589, 0.8265], ["Ge", 0.8007, 0.8169, 0.7734], ["O", 0.8396, 0.6721, 0.963], ["O", 0.7548, 0.1496, 0.9159], ["O", 0.641, 0.5065, 0.7087], ["O", 0.8594, 0.1484, 0.9639], ["O", 0.8128, 0.3273, 0.7054], ["Hf", 0.1067, 0.8169, 0.7438], ["O", 0.598, 0.0154, 0.7209], ["O", 0.0715, 0.3924, 0.7729], ["O", 0.315, 0.1504, 0.9611], ["Hf", 0.5774, 0.4449, 0.7974], ["O", 0.9931, 0.9918, 0.6575], ["O", 0.6977, 0.6369, 0.7797], ["Hf", 0.8837, 0.7134, 0.9201], ["O", 0.5356, 0.0179, 0.8806], ["O", 0.0697, 0.6782, 0.9142], ["Ge", 0.4744, 0.47, 0.7246], ["O", 0.7635, 0.7994, 0.7018], ["O", 0.1694, 0.8294, 0.6559], ["Ge", 0.185, 0.9945, 0.941], ["O", 0.3909, 0.4751, 0.91], ["O", 0.4754, 0.1976, 0.7894], ["O", 0.8989, 0.1063, 0.8762], ["O", 0.8207, 0.1744, 0.6578], ["O", 0.3262, 0.6348, 0.767], ["O", 0.133, 0.4994, 0.7119], ["Hf", 0.4877, 0.8256, 0.7458], ["O", 0.278, 0.7918, 0.7236], ["O", 0.3706, 0.4009, 0.8165], ["O", 0.2455, 0.7423, 0.8683]]}, "structure_after_r2scan": {"lattice_angstrom": [[9.228, 5.328, 0.0], [-9.228, 5.328, 0.0], [0.0, 0.0, 44.213]], "sites_fractional": [["Si", 0.9982, 0.5002, 0.6198], ["Si", 0.1651, 0.8326, 0.6194], ["Si", 0.998, 0.9978, 0.6209], ["Si", 0.1627, 0.332, 0.6205], ["Si", 0.3309, 0.6654, 0.6196], ["Si", 0.3319, 0.1653, 0.621], ["Si", 0.5005, 0.5042, 0.6205], ["Si", 0.6617, 0.831, 0.619], ["Si", 0.4956, 0.9969, 0.6184], ["Si", 0.6652, 0.3325, 0.6199], ["Si", 0.8286, 0.6647, 0.6193], ["Si", 0.8305, 0.1658, 0.6195], ["C", 0.164, 0.665, 0.6053], ["C", 0.3307, 0.0001, 0.6055], ["C", 0.1653, 0.1658, 0.6069], ["C", 0.3311, 0.4981, 0.6064], ["C", 0.4966, 0.8316, 0.6049], ["C", 0.4984, 0.334, 0.6071], ["C", 0.6653, 0.667, 0.6048], ["C", 0.8316, 0.9995, 0.6065], ["C", 0.6643, 0.1657, 0.6054], ["C", 0.8317, 0.4991, 0.6059], ["C", 0.9972, 0.8317, 0.6062], ["C", 0.997, 0.333, 0.6059], ["Si", 0.166, 0.6661, 0.5628], ["Si", 0.3326, 0.0001, 0.5629], ["Si", 0.1666, 0.1664, 0.5636], ["Si", 0.3329, 0.4994, 0.5633], ["Si", 0.4991, 0.8327, 0.5626], ["Si", 0.4995, 0.3334, 0.5635], ["Si", 0.6664, 0.6666, 0.5626], ["Si", 0.8331, 0.9999, 0.5632], ["Si", 0.6665, 0.1667, 0.5628], ["Si", 0.8332, 0.4998, 0.5629], ["Si", 0.9994, 0.833, 0.5632], ["Si", 0.9994, 0.3334, 0.563], ["C", 0.1667, 0.5, 0.5488], ["C", 0.3333, 0.8333, 0.5488], ["C", 0.1667, 1.0, 0.5488], ["C", 0.3333, 0.3333, 0.5488], ["C", 0.5, 0.6667, 0.5488], ["C", 0.5, 0.1667, 0.5488], ["C", 0.6667, 0.5, 0.5488], ["C", 0.8333, 0.8333, 0.5488], ["C", 0.6667, 1.0, 0.5488], ["C", 0.8333, 0.3333, 0.5488], ["C", 0.0, 0.6667, 0.5488], ["C", 0.0, 0.1667, 0.5488], ["Si", 0.1667, 0.5, 0.5059], ["Si", 0.3333, 0.8333, 0.5059], ["Si", 0.1667, 1.0, 0.5059], ["Si", 0.3333, 0.3333, 0.5059], ["Si", 0.5, 0.6667, 0.5059], ["Si", 0.5, 0.1667, 0.5059], ["Si", 0.6667, 0.5, 0.5059], ["Si", 0.8333, 0.8333, 0.5059], ["Si", 0.6667, 1.0, 0.5059], ["Si", 0.8333, 0.3333, 0.5059], ["Si", 0.0, 0.6667, 0.5059], ["Si", 0.0, 0.1667, 0.5059], ["C", 0.1667, 0.6667, 0.4917], ["C", 0.3333, 0.0, 0.4917], ["C", 0.1667, 0.1667, 0.4917], ["C", 0.3333, 0.5, 0.4917], ["C", 0.5, 0.8333, 0.4917], ["C", 0.5, 0.3333, 0.4917], ["C", 0.6667, 0.6667, 0.4917], ["C", 0.8333, 0.0, 0.4917], ["C", 0.6667, 0.1667, 0.4917], ["C", 0.8333, 0.5, 0.4917], ["C", 0.0, 0.8333, 0.4917], ["C", 0.0, 0.3333, 0.4917], ["Si", 0.1667, 0.6667, 0.449], ["Si", 0.3333, 0.0, 0.449], ["Si", 0.1667, 0.1667, 0.449], ["Si", 0.3333, 0.5, 0.449], ["Si", 0.5, 0.8333, 0.449], ["Si", 0.5, 0.3333, 0.449], ["Si", 0.6667, 0.6667, 0.449], ["Si", 0.8333, 0.0, 0.449], ["Si", 0.6667, 0.1667, 0.449], ["Si", 0.8333, 0.5, 0.449], ["Si", 0.0, 0.8333, 0.449], ["Si", 0.0, 0.3333, 0.449], ["C", 1.0, 0.5, 0.4349], ["C", 0.1667, 0.8333, 0.4349], ["C", 0.0, 0.0, 0.4349], ["C", 0.1667, 0.3333, 0.4349], ["C", 0.3333, 0.6667, 0.4349], ["C", 0.3333, 0.1667, 0.4349], ["C", 0.5, 0.5, 0.4349], ["C", 0.6667, 0.8333, 0.4349], ["C", 0.5, 1.0, 0.4349], ["C", 0.6667, 0.3333, 0.4349], ["C", 0.8333, 0.6667, 0.4349], ["C", 0.8333, 0.1667, 0.4349], ["Si", 1.0, 0.5, 0.392], ["Si", 0.1667, 0.8333, 0.392], ["Si", 0.0, 0.0, 0.392], ["Si", 0.1667, 0.3333, 0.392], ["Si", 0.3333, 0.6667, 0.392], ["Si", 0.3333, 0.1667, 0.392], ["Si", 0.5, 0.5, 0.392], ["Si", 0.6667, 0.8333, 0.392], ["Si", 0.5, 1.0, 0.392], ["Si", 0.6667, 0.3333, 0.392], ["Si", 0.8333, 0.6667, 0.392], ["Si", 0.8333, 0.1667, 0.392], ["C", 0.1667, 0.6667, 0.3778], ["C", 0.3333, 0.0, 0.3778], ["C", 0.1667, 0.1667, 0.3778], ["C", 0.3333, 0.5, 0.3778], ["C", 0.5, 0.8333, 0.3778], ["C", 0.5, 0.3333, 0.3778], ["C", 0.6667, 0.6667, 0.3778], ["C", 0.8333, 0.0, 0.3778], ["C", 0.6667, 0.1667, 0.3778], ["C", 0.8333, 0.5, 0.3778], ["C", 0.0, 0.8333, 0.3778], ["C", 0.0, 0.3333, 0.3778], ["H", 0.1667, 0.6667, 0.3536], ["H", 0.3333, 0.0, 0.3536], ["H", 0.1667, 0.1667, 0.3536], ["H", 0.3333, 0.5, 0.3536], ["H", 0.5, 0.8333, 0.3536], ["H", 0.5, 0.3333, 0.3536], ["H", 0.6667, 0.6667, 0.3536], ["H", 0.8333, 0.0, 0.3536], ["H", 0.6667, 0.1667, 0.3536], ["H", 0.8333, 0.5, 0.3536], ["H", 0.0, 0.8333, 0.3536], ["H", 0.0, 0.3333, 0.3536], ["Si", 0.9996, 0.4994, 0.0018], ["Si", 0.1683, 0.8356, 0.0013], ["Si", 0.002, 0.0008, 0.9996], ["Si", 0.1718, 0.3371, 0.0011], ["Si", 0.3321, 0.6687, 0.9996], ["Si", 0.332, 0.1651, 0.999], ["Si", 0.5044, 0.504, 0.999], ["Si", 0.6631, 0.8298, 0.9989], ["Si", 0.5064, 0.0052, 0.9991], ["Si", 0.674, 0.3317, 0.9997], ["Si", 0.8344, 0.6672, 0.0002], ["Si", 0.8409, 0.1629, 0.9999], ["C", 0.1672, 0.6681, 0.0145], ["C", 0.337, 0.002, 0.0137], ["C", 0.1683, 0.168, 0.0141], ["C", 0.3373, 0.5043, 0.014], ["C", 0.499, 0.8347, 0.0132], ["C", 0.5023, 0.3326, 0.0117], ["C", 0.6687, 0.6674, 0.0143], ["C", 0.8331, 0.9945, 0.014], ["C", 0.6729, 0.166, 0.0143], ["C", 0.834, 0.5007, 0.0145], ["C", 0.0017, 0.8346, 0.0142], ["C", 0.0028, 0.3336, 0.0145], ["Si", 0.167, 0.6671, 0.0572], ["Si", 0.3343, 0.0006, 0.0567], ["Si", 0.1668, 0.1667, 0.0568], ["Si", 0.3344, 0.5013, 0.0567], ["Si", 0.4997, 0.8336, 0.0564], ["Si", 0.5002, 0.333, 0.0559], ["Si", 0.6671, 0.667, 0.0567], ["Si", 0.833, 0.9983, 0.0567], ["Si", 0.6678, 0.1662, 0.0568], ["Si", 0.8329, 0.4999, 0.0571], ["Si", 0.9998, 0.8336, 0.0569], ["Si", 0.0001, 0.3329, 0.0571], ["C", 0.1667, 0.5, 0.0711], ["C", 0.3333, 0.8333, 0.0711], ["C", 0.1667, 1.0, 0.0711], ["C", 0.3333, 0.3333, 0.0711], ["C", 0.5, 0.6667, 0.0711], ["C", 0.5, 0.1667, 0.0711], ["C", 0.6667, 0.5, 0.0711], ["C", 0.8333, 0.8333, 0.0711], ["C", 0.6667, 1.0, 0.0711], ["C", 0.8333, 0.3333, 0.0711], ["C", 0.0, 0.6667, 0.0711], ["C", 0.0, 0.1667, 0.0711], ["Si", 0.1667, 0.5, 0.1139], ["Si", 0.3333, 0.8333, 0.1139], ["Si", 0.1667, 1.0, 0.1139], ["Si", 0.3333, 0.3333, 0.1139], ["Si", 0.5, 0.6667, 0.1139], ["Si", 0.5, 0.1667, 0.1139], ["Si", 0.6667, 0.5, 0.1139], ["Si", 0.8333, 0.8333, 0.1139], ["Si", 0.6667, 1.0, 0.1139], ["Si", 0.8333, 0.3333, 0.1139], ["Si", 0.0, 0.6667, 0.1139], ["Si", 0.0, 0.1667, 0.1139], ["C", 0.1667, 0.6667, 0.1282], ["C", 0.3333, 0.0, 0.1282], ["C", 0.1667, 0.1667, 0.1282], ["C", 0.3333, 0.5, 0.1282], ["C", 0.5, 0.8333, 0.1282], ["C", 0.5, 0.3333, 0.1282], ["C", 0.6667, 0.6667, 0.1282], ["C", 0.8333, 0.0, 0.1282], ["C", 0.6667, 0.1667, 0.1282], ["C", 0.8333, 0.5, 0.1282], ["C", 0.0, 0.8333, 0.1282], ["C", 0.0, 0.3333, 0.1282], ["Si", 0.1667, 0.6667, 0.1709], ["Si", 0.3333, 0.0, 0.1709], ["Si", 0.1667, 0.1667, 0.1709], ["Si", 0.3333, 0.5, 0.1709], ["Si", 0.5, 0.8333, 0.1709], ["Si", 0.5, 0.3333, 0.1709], ["Si", 0.6667, 0.6667, 0.1709], ["Si", 0.8333, 0.0, 0.1709], ["Si", 0.6667, 0.1667, 0.1709], ["Si", 0.8333, 0.5, 0.1709], ["Si", 0.0, 0.8333, 0.1709], ["Si", 0.0, 0.3333, 0.1709], ["C", 1.0, 0.5, 0.185], ["C", 0.1667, 0.8333, 0.185], ["C", 0.0, 0.0, 0.185], ["C", 0.1667, 0.3333, 0.185], ["C", 0.3333, 0.6667, 0.185], ["C", 0.3333, 0.1667, 0.185], ["C", 0.5, 0.5, 0.185], ["C", 0.6667, 0.8333, 0.185], ["C", 0.5, 1.0, 0.185], ["C", 0.6667, 0.3333, 0.185], ["C", 0.8333, 0.6667, 0.185], ["C", 0.8333, 0.1667, 0.185], ["Si", 1.0, 0.5, 0.2278], ["Si", 0.1667, 0.8333, 0.2278], ["Si", 0.0, 0.0, 0.2278], ["Si", 0.1667, 0.3333, 0.2278], ["Si", 0.3333, 0.6667, 0.2278], ["Si", 0.3333, 0.1667, 0.2278], ["Si", 0.5, 0.5, 0.2278], ["Si", 0.6667, 0.8333, 0.2278], ["Si", 0.5, 1.0, 0.2278], ["Si", 0.6667, 0.3333, 0.2278], ["Si", 0.8333, 0.6667, 0.2278], ["Si", 0.8333, 0.1667, 0.2278], ["C", 0.1667, 0.6667, 0.2421], ["C", 0.3333, 0.0, 0.2421], ["C", 0.1667, 0.1667, 0.2421], ["C", 0.3333, 0.5, 0.2421], ["C", 0.5, 0.8333, 0.2421], ["C", 0.5, 0.3333, 0.2421], ["C", 0.6667, 0.6667, 0.2421], ["C", 0.8333, 0.0, 0.2421], ["C", 0.6667, 0.1667, 0.2421], ["C", 0.8333, 0.5, 0.2421], ["C", 0.0, 0.8333, 0.2421], ["C", 0.0, 0.3333, 0.2421], ["H", 0.1667, 0.6667, 0.2663], ["H", 0.3333, 0.0, 0.2663], ["H", 0.1667, 0.1667, 0.2663], ["H", 0.3333, 0.5, 0.2663], ["H", 0.5, 0.8333, 0.2663], ["H", 0.5, 0.3333, 0.2663], ["H", 0.6667, 0.6667, 0.2663], ["H", 0.8333, 0.0, 0.2663], ["H", 0.6667, 0.1667, 0.2663], ["H", 0.8333, 0.5, 0.2663], ["H", 0.0, 0.8333, 0.2663], ["H", 0.0, 0.3333, 0.2663], ["O", 0.1167, 0.201, 0.9121], ["Hf", 0.4366, 0.1435, 0.8775], ["O", 0.997, 0.5037, 0.6587], ["O", 0.67, 0.9742, 0.8347], ["Hf", 0.9725, 0.9658, 0.7015], ["O", 0.0491, 0.9163, 0.9123], ["O", 0.702, 0.3264, 0.9634], ["O", 0.502, 0.1803, 0.7117], ["O", 0.1861, 0.0063, 0.712], ["O", 0.2163, 0.9251, 0.7798], ["O", 0.8844, 0.3966, 0.8787], ["Hf", 0.8179, 0.5073, 0.6881], ["O", 0.3511, 0.2747, 0.8708], ["O", 0.0824, 0.5132, 0.8244], ["O", 0.3372, 0.1596, 0.658], ["Hf", 0.7562, 0.4862, 0.864], ["O", 0.8086, 0.6472, 0.6566], ["O", 0.6877, 0.8704, 0.7646], ["O", 0.5131, 0.5253, 0.6575], ["Hf", 0.2216, 0.4341, 0.8103], ["O", 0.3794, 0.9678, 0.8356], ["O", 0.1529, 0.4863, 0.9155], ["O", 0.1976, 0.4027, 0.861], ["Ge", 0.227, 0.3735, 0.9271], ["O", 0.499, 0.6435, 0.7123], ["O", 0.9749, 0.1438, 0.7116], ["Ge", 0.3388, 0.1644, 0.6972], ["Hf", 0.7453, 0.1592, 0.868], ["O", 0.6886, 0.565, 0.9041], ["O", 0.0526, 0.6126, 0.7638], ["Hf", 0.187, 0.6896, 0.6829], ["O", 0.16, 0.0116, 0.8546], ["Hf", 0.1444, 0.8467, 0.8768], ["Hf", 0.1183, 0.1712, 0.8617], ["O", 0.4889, 0.9633, 0.7729], ["Ge", 0.1479, 0.6137, 0.9422], ["O", 0.168, 0.8389, 0.9635], ["O", 0.4671, 0.4276, 0.761], ["O", 0.297, 0.9861, 0.9089], ["Hf", 0.0949, 0.5186, 0.8699], ["O", 0.3144, 0.67, 0.9613], ["Hf", 0.6238, 0.1789, 0.7534], ["O", 0.0022, 0.505, 0.9649], ["Hf", 0.4349, 0.5017, 0.8621], ["O", 0.8024, 0.485, 0.8198], ["O", 0.6154, 0.5303, 0.8428], ["Hf", 0.6417, 0.1389, 0.6829], ["O", 1.0, 0.6716, 0.7061], ["O", 0.1803, 0.3473, 0.9644], ["O", 0.3328, 0.32, 0.7073], ["Ge", 0.3813, 0.009, 0.7978], ["O", 0.3209, 0.666, 0.6564], ["O", 0.1407, 0.3277, 0.6571], ["O", 0.9388, 0.6853, 0.8718], ["Hf", 0.4719, 0.8273, 0.8551], ["Hf", 0.0006, 0.3076, 0.6882], ["Ge", 0.1663, 0.5465, 0.7502], ["O", 0.7877, 0.8374, 0.9171], ["O", 0.3886, 0.6303, 0.8324], ["Hf", 0.8949, 0.0552, 0.9268], ["O", 0.4998, 0.0007, 0.6553], ["O", 0.0164, 0.004, 0.9618], ["O", 0.5198, 0.0236, 0.9617], ["Hf", 0.58, 0.6654, 0.9284], ["O", 0.9559, 0.8604, 0.7465], ["O", 0.5092, 0.5209, 0.9626], ["Hf", 0.8372, 0.077, 0.8054], ["O", 0.6238, 0.2648, 0.8556], ["O", 0.0667, 0.2105, 0.8197], ["O", 0.6762, 0.3305, 0.6574], ["Hf", 0.8988, 0.4063, 0.7942], ["O", 0.7971, 0.1851, 0.7721], ["O", 0.5528, 0.2346, 0.9135], ["O", 0.5188, 0.7127, 0.8852], ["O", 0.9008, 0.9298, 0.8035], ["Ge", 0.6378, 0.6804, 0.6794], ["O", 0.6485, 0.8208, 0.6557], ["O", 0.7278, 0.385, 0.7663], ["O", 0.6426, 0.8172, 0.9624], ["Ge", 0.6355, 0.1757, 0.9391], ["O", 0.8467, 0.2511, 0.8271], ["Ge", 0.8149, 0.8136, 0.7737], ["O", 0.8365, 0.6691, 0.9632], ["O", 0.7555, 0.1434, 0.9161], ["O", 0.6495, 0.5139, 0.7063], ["O", 0.8622, 0.1481, 0.964], ["O", 0.8153, 0.3222, 0.7059], ["Hf", 0.1186, 0.8129, 0.7437], ["O", 0.6132, 0.0144, 0.7194], ["O", 0.0877, 0.3887, 0.7727], ["O", 0.3142, 0.148, 0.9613], ["Hf", 0.5905, 0.44, 0.7973], ["O", 0.9972, 0.9928, 0.6577], ["O", 0.7213, 0.6346, 0.7816], ["Hf", 0.8834, 0.7092, 0.9205], ["O", 0.5379, 0.0068, 0.8809], ["O", 0.0724, 0.6754, 0.915], ["Ge", 0.4822, 0.4715, 0.724], ["O", 0.7766, 0.8036, 0.703], ["O", 0.1684, 0.8259, 0.6561], ["Ge", 0.1894, 0.991, 0.9412], ["O", 0.3945, 0.474, 0.9106], ["O", 0.494, 0.1939, 0.7882], ["O", 0.9079, 0.101, 0.8772], ["O", 0.826, 0.1728, 0.6576], ["O", 0.342, 0.6362, 0.7648], ["O", 0.1379, 0.4966, 0.7116], ["Hf", 0.5053, 0.8205, 0.7428], ["O", 0.2879, 0.7919, 0.7224], ["O", 0.3824, 0.3939, 0.8163], ["O", 0.2485, 0.7328, 0.8688]]}, "definitions": "The barrier for holes is the channel's valence edge less the insulator's, and that for electrons is the insulator's conduction edge less the channel's. By our own rule, the glass's valence edge passes over one filled level for every 20 anions, which in oxides usually puts it 0.2 to 0.7 eV under the highest, and with nitrogen can put it further. Its conduction edge passes over up to as many empty levels that are spread over fewer than ten atoms.", "run_times": ["r²SCAN and HSE06 on the channel's crystal (8 atoms): 8 s on 16 vCPUs (Intel Xeon).", "melt, quench and vibrations of the glass with PET-MAD, 6 runs (102 atoms): 838 to 933 s each on 4 vCPUs (Intel Xeon).", "r²SCAN relaxation of the glass in the DFT code, 6 runs (102 atoms): 213 to 309 s each on 16 vCPUs (AMD EPYC).", "levels of the glass in the DFT code, once with HSE06 and twice with dielectric-dependent PBE0, 6 runs (102 atoms): 456 to 827 s each on 16 vCPUs (AMD EPYC, Intel Xeon).", "melt and quench of the insulator on the channel with PET-MAD, 10 runs (279 atoms): 1,202 to 2,588 s each on 16 vCPUs (AMD EPYC, Intel Xeon).", "r²SCAN relaxation of the stack in the DFT code, 10 runs (375 atoms): 225 to 1,147 s each on 16 vCPUs (Intel Xeon)."]}